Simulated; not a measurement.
{"formula": "Na2DyTmSe4", "space_group": "P2/m", "property": "band gap", "method": {"name": "HSE06, without phonons or spin–orbit coupling", "program": "our DFT code", "known_error": "In our tests on six semiconductors with 4f electrons in the core, HSE06's gap was narrower than the measured one, mostly an edge of absorption, by 0.35 eV on average and by up to 0.6."}, "notes": ["Real 4f levels can lie within the gap, and absorb light below it.", "Coordinates of k are in the reciprocal axes of the conventional cell.", "The remaining notes are on the crystal's structure and ground state.", "Dy and Tm are calculated as trivalent, with their 4f electrons held in the core, so those moments and levels are left out. Their PAW files are pslibrary's, regenerated with an added f projector that was set by agreement with VASP.", "Tm's empty 4f level may really lie below the conduction band, and narrow the gap."], "values": {"band_gap_eV": 2.64, "gap_type": "direct", "valence_top_at": "Γ", "conduction_bottom_at": "Γ", "least_direct_gap_eV": 2.64}, "structure": {"cell": {"a": 7.061, "b": 4.076, "c": 7.252, "beta": 108.94}, "sites": [["Na", "1a", 0, 0, 0], ["Na", "1e", 0.5, 0.5, 0], ["Dy", "1f", 0, 0.5, 0.5], ["Tm", "1g", 0.5, 0, 0.5], ["Se", "2m", 0.2468, 0, 0.7319], ["Se", "2n", 0.2594, 0.5, 0.2696]], "relaxed_in": "r²SCAN+rVV10", "starting_structure": "a calculated one from the Alexandria database"}, "ground_state": {"method": "r²SCAN+rVV10", "program": "our DFT code", "energy_above_hull_meV_per_atom": 1, "band_gap_eV": 2.2, "magnetic_order_without_4f_moments": "none"}, "notes_on_the_results": {"notes": ["The conduction bands are as low at the zone-boundary point k = (0.5, 0.5, −0.5), to within 0.01 eV."]}, "run_times": {"this_property": ["Our DFT code, HSE06 single point with band energies (8 atoms, 54 k-points, bands at 3 k-points): 85 s on 16 vCPUs (Intel Xeon)."]}}